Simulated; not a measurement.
{"formula": "YMg2In", "space_group": "P4/mmm", "property": "electric field gradients and quadrupole couplings", "method": {"name": "r²SCAN", "program": "dft", "known_error": "In our tests on 74 crystals, 83 quadrupole couplings of various elements lay typically 10% from the measured ones, and within 25% four times in five, though small ones can be far off."}, "notes": ["The gradients are for atoms at rest. Vzz is the tensor's principal value of largest size. A coupling is the size of eQVzz/h, for the isotope's tabulated quadrupole moment Q (Stone, IAEA, INDC(NDS)-0833, 2021).", "Spin–orbit coupling is left out, which can move the gradients at and beside In. In our tests it moved some heavy elements' by next to nothing, and Bi's in Bi₂Se₃ by over half."], "caution": "Some of these results are doubtful; see the notes after them.", "values": {"sites": {"Y": {"Vzz_1e21_V_per_m2": 2.61, "asymmetry": 0.0}, "Mg": {"Vzz_1e21_V_per_m2": 0.88, "asymmetry": 0.24, "isotope": "25Mg", "quadrupole_coupling_size_MHz": 4.26, "highest_NQR_line_MHz": 1.26}, "In": {"Vzz_1e21_V_per_m2": 10.7, "asymmetry": 0.0, "Vzz_axis": "along c", "isotope": "115In", "quadrupole_coupling_size_MHz": 199, "highest_NQR_line_MHz": 33.2}}}, "structure": {"cell": {"a": 4.516, "c": 4.773}, "sites": [["Y", "1a", 0, 0, 0], ["Mg", "2e", 0, 0.5, 0.5], ["In", "1c", 0.5, 0.5, 0]], "relaxed_in": "r²SCAN", "starting_structure": "a calculated one from the Alexandria database"}, "ground_state": {"method": "r²SCAN", "program": "dft", "energy_above_hull_meV_per_atom": 44, "magnetic_order": "none"}, "notes_on_the_results": {"notes": ["By Löwdin's projections, In's p orbital along the axis of Vzz holds 1.02 electrons, and the two across it 1.05 each on average. These counts move charge from anions to cations, so they compare only between sites with like neighbours, and to about 0.03 electron. In our tests an imbalance of under 0.2 electron followed the gradient poorly.", "At Y and Mg, a coarser mesh of k-points may change the gradient by up to a quarter, or by 0.04 × 10²¹ V/m² where it is small.", "The remaining notes are on the crystal's structure and ground state.", "The crystal's relaxation began in space group Pmmm with 4 atoms in the primitive cell, and ended within 0.03 Å of the higher symmetry of space group P4/mmm."]}, "run_times": {"this_property": ["r²SCAN single point with electric field gradients (4 atoms, 10,368 k-points): 14 s on 16 vCPUs (AMD EPYC).", "r²SCAN single point with electric field gradients (4 atoms, 3,888 k-points): 19 s on 4 vCPUs (AMD EPYC).", "r²SCAN single point (4 atoms, 2,178 k-points): 19 s on 4 vCPUs (AMD EPYC).", "Together these used 6.3 vCPU-minutes."]}}